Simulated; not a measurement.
{"formula": "LiHgBr3", "space_group": "Cmc2_1", "property": "relaxed structure and formation energy", "method": {"name": "r²SCAN+rVV10", "program": "dft", "known_error": "On layered crystals in our tests, it missed measured formation enthalpies by 0.08 eV per atom and volumes by 1.9% on average. Its competing phases and elements may have used any of our builds. Put on one zero, their energies agreed within 0.13 meV per atom in nine of ten, but about one magnetic run in fifty ended in another state."}, "notes": ["The values with spin–orbit coupling rest on a further run, with no atom moved. All the others leave it out.", "The hull is built from a list of measured and predicted phases of these elements, in the same method. Most of those were relaxed by a learned potential and then loosely by DFT, which in a few left the potential's cell as it was.", "A label such as Br1 counts that element's sites, in the structure's order.", "The formation energy is relative to bcc Li, solid Hg and solid Br₂.", "Our list of phases has no other structure of this formula, so none was compared.", "The gap of a halide in r²SCAN+rVV10 is typically 25 to 35% too narrow, by our tests."], "structure": {"cell": {"a": 4.119, "b": 19.679, "c": 6.73}, "sites": [["Li", "4a", 0, 0.165, 0], ["Hg", "4a", 0, 0.37, 0.0323], ["Br", "4a", 0, 0.0657, 0.7218], ["Br", "4a", 0, 0.264, 0.2728], ["Br", "4a", 0, 0.4009, 0.6674]], "relaxed_in": "r²SCAN+rVV10", "before_relaxation": {"source": "a calculated one from the Alexandria database", "space_group": "Cmc2_1", "cell": {"a": 4.208, "b": 21.054, "c": 6.886}, "sites": [["Li", "4a", 0, 0.1727, 0], ["Hg", "4a", 0, 0.3736, 0.0407], ["Br", "4a", 0, 0.0692, 0.7298], ["Br", "4a", 0, 0.2689, 0.263], ["Br", "4a", 0, 0.3904, 0.671]]}}, "values": {"formation_energy_eV_per_atom": -0.992, "energy_above_hull_meV_per_atom": 27, "cohesive_energy_eV_per_atom": 2.35, "band_gap_eV": 2.2, "gap_is_direct": true, "least_direct_gap_eV": 2.2, "density_g_per_cm3": 5.45, "volume_Å3_per_atom": 27.28, "magnetic_order": "none", "formation_energy_with_spin_orbit_eV_per_atom": -0.99, "band_gap_with_spin_orbit_eV": 2.12, "least_direct_gap_with_spin_orbit_eV": 2.14, "dimensions_of_bonding": 2, "is_polar": true, "nearest_neighbours_Å": {"Hg–Br": 2.53, "Li–Br": 2.68}, "neighbours": {"Li": "6 Br (3 at 2.68, 1 at 2.71 and 2 at 2.92 Å) [LiBr₆ octahedron, angles 85 to 100°]", "Hg": "4 Br (1 at 2.53, 1 at 2.64 and 2 at 2.73 Å) [HgBr₄, with angles of 95, 98, 110 and 142°]", "Br1": "1 Li at 2.71 Å and 2 Hg at 2.73 Å", "Br2": "1 Hg at 2.64 Å and 3 Li (1 at 2.68 and 2 at 2.92 Å)", "Br3": "1 Hg at 2.53 Å and 2 Li at 2.68 Å"}, "shortest_distances_of_other_pairs_Å": {"Li–Hg": 3.82}, "lowest_mixture_of_other_formulas": [{"formula": "HgBr2", "space_group": "Cmc2_1", "share_of_atoms": 0.6, "formation_energy_eV_per_atom": -0.542, "structure_is_from": "the Materials Project"}, {"formula": "LiBr", "space_group": "Fm-3m", "share_of_atoms": 0.4, "formation_energy_eV_per_atom": -1.736, "structure_is_from": "the Materials Project"}], "energy_above_that_mixture_meV_per_atom": 27}, "notes_on_the_results": {"notes": ["DFT reaches this structure both by itself and after a learned potential has taken the relaxation's first steps. No distortion of lower symmetry was looked for, except any that an order of spins or orbitals brings, so the crystal may be unstable against one.", "Through its 6 Br, Li shares edges with 2 Li and 2 Hg, and corners with 4 Li (Li–Br–Li 135°) and 3 Hg. Through its 4 Br, Hg shares edges with 2 Li, and corners with 3 Li and 2 Hg (Hg–Br–Hg 98°).", "The strongest bonds, judged by their lengths, form layers, and the shortest contact between those is Br–Br at 3.86 Å.", "No moments survive from a start with parallel spins.", "The band gap is direct, at Γ."]}, "run_times": {"relaxation_and_ground_state": ["The learned potential PET-MAD, first guess at the structure, which DFT may not use (10 atoms): 8 s on 4 vCPUs (AMD EPYC).", "r²SCAN+rVV10 single point, 3 runs (10 atoms): from 12 s (20 k-points) to 26 s (36 k-points, spin-polarised) on 4 vCPUs (Intel Xeon), summing to 62 s.", "r²SCAN+rVV10 relaxation, 3 runs (10 atoms): from 13 s (20 k-points, 2 steps) to 55 s (36 k-points, 10 steps) on 4 vCPUs (Intel Xeon), summing to 92 s.", "r²SCAN+rVV10 relaxation (10 atoms, 162 k-points, 2 steps): 5 s on 16 vCPUs (AMD EPYC).", "r²SCAN+rVV10 single point with band energies (10 atoms, 36 k-points, bands at 65 k-points): 9 s on 16 vCPUs (Intel Xeon).", "r²SCAN+rVV10 single point with band energies, 2 runs (10 atoms, 36 k-points): 11 s (bands at 4 k-points) and 12 s (bands at 8 k-points) on 4 vCPUs (Intel Xeon).", "r²SCAN+rVV10+SOC single point with band energies (10 atoms, 20 k-points, bands at 11 k-points): 13 s on 16 vCPUs (Intel Xeon).", "Together these used 20 vCPU-minutes."]}}